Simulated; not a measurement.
{"formula": "Y3Ge5", "space_group": "Fdd2", "property": "core-level shift in X-ray photoemission", "of": {"line": "Y 3d", "reference": "yttrium, in space group 194"}, "method": {"name": "r²SCAN without spin–orbit coupling, with a core electron lifted to the Fermi level on one atom in a supercell of 48 atoms, and the valence electrons relaxed (ΔSCF). Our own script subtracts the reference crystal's result", "program": "VASP 6.6.1", "known_error": "In our tests on 43 lines of metals it missed the measured shifts by 0.3 eV on average, and Pd's and Pt's in intermetallics were about 0.6 too high."}, "notes": ["The sites of Y are numbered as the structure lists them, and a value without a site is the mean over its atoms.", "A positive shift is a higher binding energy than the reference's. The initial-state part is from the level's depth in the ground state, and the screening part is positive where the hole is screened less well than in the reference. Satellites, vibrations and surfaces are left out.", "The level's depth is from the crystal's own cell, and the screening part from two runs of the supercell with the same settings, with the hole and without. There the hole's atom is a species of its own, and the others may have softer PAW files.", "The reference was calculated at its measured structure."], "caution": "The crystal's structure or ground state is in some doubt; see the notes after the results.", "values": {"binding_energy_from_the_fermi_level_eV": 156.11, "binding_energy_shift_eV": 0.31, "initial_state_part_eV": 0.09, "screening_part_eV": 0.23, "binding_energy_from_the_fermi_level_by_site_eV": {"Y1": 156.13, "Y2": 156.1}, "binding_energy_shift_by_site_eV": {"Y1": 0.33, "Y2": 0.3}, "initial_state_part_by_site_eV": {"Y1": 0.1, "Y2": 0.08}, "screening_part_by_site_eV": {"Y1": 0.23, "Y2": 0.22}, "counted_from": "the Fermi level", "reference_counted_from": "the Fermi level"}, "structure": {"cell": {"a": 5.77, "b": 17.347, "c": 13.751}, "sites": [["Y", "8a", 0, 0, 0], ["Y", "16b", 0.0112, 0.1675, 0.5075], ["Ge", "8a", 0, 0, 0.444], ["Ge", "16b", -0.0025, 0.1627, 0.0864], ["Ge", "16b", 0.0569, 0.1845, 0.9057]], "relaxed_in": "r²SCAN", "starting_structure": "a calculated one from the Materials Project"}, "ground_state": {"method": "r²SCAN", "program": "our DFT code", "energy_above_hull_meV_per_atom": 0, "magnetic_order": "none"}, "notes_on_the_results": {"notes": ["The remaining notes are on the crystal's structure and ground state.", "Learned potentials relaxed some other structures of this formula and put them higher, and DFT didn't calculate them, so one may still be lower."]}, "run_times": {"this_property": ["VASP, r²SCAN ground state with its core levels, 2 runs: 54 s (2 atoms, 3,888 k-points) and 5.3 min (16 atoms, 324 k-points) on 16 vCPUs (Intel Xeon).", "VASP, r²SCAN ΔSCF core-level binding energy from a ground state and a core-hole run, 3 runs (3×3×3 k-mesh): from 7.7 min to 19 min (both of those: 48 atoms) on 16 vCPUs (AMD EPYC), summing to 36 min.", "Together these used 11 vCPU-hours.", "Its runs, timed or not, include those on its reference."]}}